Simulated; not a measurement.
{"formula": "BaIn2O4", "space_group": "P2_1/c", "property": "band gap", "method": {"name": "HSE06, without phonons or spin–orbit coupling, but for the values that name the coupling", "program": "dft", "known_error": "In our tests on 31 oxides and halides of Zn, Cd, Ga, In, Ge, Sn or Sb, HSE06's gap was nearly always narrower than the measured one, by 0.55 eV on average."}, "caution": "The crystal's structure or ground state is in some doubt; see the notes after the results.", "structure": {"cell": {"a": 10.424, "b": 5.847, "c": 14.478, "beta": 110.06}, "sites": [["Ba", "4e", 0.0799, 0.2438, 0.4384], ["Ba", "4e", 0.2461, 0.7436, 0.3092], ["In", "4e", 0.0821, 0.2433, 0.1864], ["In", "4e", 0.2729, 0.7496, 0.5701], ["In", "4e", 0.3784, 0.2457, 0.6929], ["In", "4e", 0.4445, 0.2462, 0.4462], ["O", "4e", 0.0089, 0.0175, 0.2677], ["O", "4e", 0.0914, 0.6948, 0.4463], ["O", "4e", 0.1881, 0.0419, 0.6149], ["O", "4e", 0.2155, 0.5069, 0.6543], ["O", "4e", 0.2833, 0.2025, 0.8168], ["O", "4e", 0.367, 0.5755, 0.9803], ["O", "4e", 0.419, 0.0523, 0.065], ["O", "4e", 0.4614, 0.5958, 0.1917]], "relaxed_in": "r²SCAN", "starting_structure": "a calculated one from the Materials Project"}, "values": {"band_gap_eV": 2.71, "gap_type": "direct", "valence_top_at": "Γ", "conduction_bottom_at": "Γ", "least_direct_gap_eV": 2.71, "band_gap_with_spin_orbit_eV": 2.71}, "measured": ["Measured: band gap 2.8 eV (monoclinic, powder, diffuse reflectance)."], "ground_state": {"method": "r²SCAN", "program": "dft", "energy_above_hull_meV_per_atom": 20, "band_gap_eV": 1.86, "magnetic_order": "none"}, "notes_on_the_results": {"notes": ["Spin–orbit coupling doesn't change the gap in r²SCAN on this structure, and so is taken not to change HSE06's.", "The remaining notes are on the crystal's structure and ground state.", "The crystal lies 20 meV per atom above another structure of this formula, one from OQMD in space group P2_1/m."]}, "run_times": {"this_property": ["HSE06 single point with band energies (56 atoms, 12 k-points, bands at 2 k-points): 67 s on 32 vCPUs (AMD EPYC).", "r²SCAN+SOC single point with band energies (56 atoms, 12 k-points, with a search for the band edges over many further k-points): 66 s on 16 vCPUs (AMD EPYC).", "Together these used 53 vCPU-minutes.", "Of these, the runs added for a study of the band edges with spin–orbit coupling (methods run: r²SCAN+SOC) used 18 vCPU-minutes.", "A calculation may also rest on runs that weren't added for it."]}}